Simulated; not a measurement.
{"series": "Core levels of the products of the adsorption of oxidants on bare NiSi(010), in the setting Pnma, whose b is the shortest axis", "what_changes": "the oxidant", "about": "These values are gathered from the members' own records, and the series may have further members that aren't given here. A pair of members is compared in the methods that have both. The methods disagree on it if two put it in opposite orders, each by more than any stated margin, and it's otherwise too close to tell if one is within that margin. Signs are counted likewise. A percentage is null where the mean size is within the margin. Agreement between methods doesn't show that they're right.", "quantities": [{"quantity": "O 1s binding energy from the Fermi level, in eV", "methods_and_checks": ["Plane-wave PAW DFT in VASP 6.6.1, as the difference of total energies with and without a core hole, corrected on a surface for the hole's periodic images. Each functional takes the same structure, which r²SCAN+rVV10 in our DFT code relaxed, mostly from a learned potential's proposal. Each element's binding energies are tied to one measured line, so the functionals' agreement on their size shows little, and it's their changes between members that test them. The runs have a frozen core, and on our test molecules r²SCAN's 2p shifts of Al, Si, P and S were on average 6 to 7% larger than all-electron PySCF's, by up to 0.6 eV, and some metals' were off by as large a share or more. A small shift whose initial- and final-state parts nearly cancel can be off by a larger one. A member with unlike atoms of an element gives the sort that its note names. Unless the quantity names an element, that atom can be of another element from one member to the next, as the one that binds comes first. Outside metals each face has its own zero, its vacuum level, so a change of binding energy between faces includes that of their potentials, and spectra wouldn't show it as it stands. Members can differ in their site and coverage, and their own records have the known errors."], "members": [{"member": "H2O2", "note": "1s of O in OH, bonded to H, and to Si of the surface; the mean of 1 at 531.17 and 1 at 532.04 in r²SCAN; its sort is unchecked against measurements", "r²SCAN": 531.6, "RPBE": 531.57, "PBEsol": 531.64}, {"member": "O2", "note": "1s of O, bonded to 2 Si of the surface; its sort is unchecked against measurements", "r²SCAN": 530.4, "RPBE": 530.39, "PBEsol": 530.55}, {"member": "O3", "note": "1s of O, bonded to Si and 2 Ni of the surface; its sort is unchecked against measurements", "r²SCAN": 530.29, "RPBE": 530.32, "PBEsol": 530.52}, {"member": "N2O", "note": "1s of O, bonded to 2 Si of the surface; its sort is unchecked against measurements", "r²SCAN": 530.45, "RPBE": 530.42, "PBEsol": 530.59}], "agreement": {"margin": 0.1, "all methods": {"on_each_member's_sign": {"agree": 4, "disagree": 0}, "on_each_pair's_order": {"agree": 3, "disagree": 0, "too_close_to_tell": 3}}, "RPBE against r²SCAN": {"on_each_member's_sign": {"agree": 4, "disagree": 0}, "on_each_pair's_order": {"agree": 3, "disagree": 0, "too_close_to_tell": 3}, "mean_difference": -0.01, "mean_absolute_difference_as_percent_of_the_mean_size": 0.0, "mean_absolute_difference_in_changes_between_members_as_percent_of_their_mean_size": 5.0}, "PBEsol against r²SCAN": {"on_each_member's_sign": {"agree": 4, "disagree": 0}, "on_each_pair's_order": {"agree": 3, "disagree": 0, "too_close_to_tell": 3}, "mean_difference": 0.14, "mean_absolute_difference_as_percent_of_the_mean_size": 0.0, "mean_absolute_difference_in_changes_between_members_as_percent_of_their_mean_size": 14.6}}}, {"quantity": "shift of the named atom's line from the free molecule's, in eV", "methods_and_checks": ["Plane-wave PAW DFT in VASP 6.6.1, as the difference of total energies with and without a core hole, corrected on a surface for the hole's periodic images. Each functional takes the same structure, which r²SCAN+rVV10 in our DFT code relaxed, mostly from a learned potential's proposal. Each element's binding energies are tied to one measured line, so the functionals' agreement on their size shows little, and it's their changes between members that test them. The runs have a frozen core, and on our test molecules r²SCAN's 2p shifts of Al, Si, P and S were on average 6 to 7% larger than all-electron PySCF's, by up to 0.6 eV, and some metals' were off by as large a share or more. A small shift whose initial- and final-state parts nearly cancel can be off by a larger one. A member with unlike atoms of an element gives the sort that its note names. Unless the quantity names an element, that atom can be of another element from one member to the next, as the one that binds comes first. Outside metals each face has its own zero, its vacuum level, so a change of binding energy between faces includes that of their potentials, and spectra wouldn't show it as it stands. Members can differ in their site and coverage, and their own records have the known errors."], "members": [{"member": "H2O2", "note": "1s of O in OH, bonded to H, and to Si of the surface; the mean of 1 at -4.98 and 1 at -4.12 in r²SCAN; counted from free H2O2's O bonded to H and O; its sort is unchecked against measurements", "r²SCAN": -4.55, "RPBE": -4.74, "PBEsol": -4.6}, {"member": "O3", "note": "1s of O, bonded to Si and 2 Ni of the surface; counted from free O3's O bonded to O; its sort is unchecked against measurements", "r²SCAN": -6.74, "RPBE": -6.72, "PBEsol": -6.53}, {"member": "N2O", "note": "1s of O, bonded to 2 Si of the surface; counted from free N2O's O bonded to N; its sort is unchecked against measurements", "r²SCAN": -6.63, "RPBE": -6.68, "PBEsol": -6.5}], "agreement": {"margin": 0.1, "all methods": {"on_each_member's_sign": {"agree": 3, "disagree": 0}, "on_each_pair's_order": {"agree": 2, "disagree": 0, "too_close_to_tell": 1}}, "RPBE against r²SCAN": {"on_each_member's_sign": {"agree": 3, "disagree": 0}, "on_each_pair's_order": {"agree": 2, "disagree": 0, "too_close_to_tell": 1}, "mean_difference": -0.0733, "mean_absolute_difference_as_percent_of_the_mean_size": 1.5, "mean_absolute_difference_in_changes_between_members_as_percent_of_their_mean_size": 9.6}, "PBEsol against r²SCAN": {"on_each_member's_sign": {"agree": 3, "disagree": 0}, "on_each_pair's_order": {"agree": 2, "disagree": 0, "too_close_to_tell": 1}, "mean_difference": 0.0967, "mean_absolute_difference_as_percent_of_the_mean_size": 2.2, "mean_absolute_difference_in_changes_between_members_as_percent_of_their_mean_size": 11.9}}}, {"quantity": "shift from the substrate's own line, of a surface atom that the species has changed, in eV", "methods_and_checks": ["Plane-wave PAW DFT in VASP 6.6.1, as the difference of total energies with and without a core hole, corrected on a surface for the hole's periodic images. Each functional takes the same structure, which r²SCAN+rVV10 in our DFT code relaxed, mostly from a learned potential's proposal. Each element's binding energies are tied to one measured line, so the functionals' agreement on their size shows little, and it's their changes between members that test them. The runs have a frozen core, and on our test molecules r²SCAN's 2p shifts of Al, Si, P and S were on average 6 to 7% larger than all-electron PySCF's, by up to 0.6 eV, and some metals' were off by as large a share or more. A small shift whose initial- and final-state parts nearly cancel can be off by a larger one. A member with unlike atoms of an element gives the sort that its note names. Unless the quantity names an element, that atom can be of another element from one member to the next, as the one that binds comes first. Outside metals each face has its own zero, its vacuum level, so a change of binding energy between faces includes that of their potentials, and spectra wouldn't show it as it stands. Members can differ in their site and coverage, and their own records have the known errors."], "members": [{"member": "H2O2", "note": "2p3/2 of surface Si bonded to 4 Ni and Si, and to O of the species; its sort is unchecked against measurements", "r²SCAN": 0.21, "RPBE": 0.16, "PBEsol": 0.17}, {"member": "O2", "note": "2p3/2 of surface Si bonded to 4 Ni, and to O of the species; its sort is unchecked against measurements", "r²SCAN": 0.2, "RPBE": 0.16, "PBEsol": 0.19}, {"member": "O3", "note": "2p3/2 of surface Si bonded to 2 Ni and Si, and to 2 O of the species; its sort is unchecked against measurements", "r²SCAN": 1.13, "RPBE": 1.01, "PBEsol": 0.98}, {"member": "N2O", "note": "2p3/2 of surface Ni bonded to 4 Si, and to N of the species; its sort is unchecked against measurements", "r²SCAN": -0.64, "RPBE": -0.6, "PBEsol": -0.58}], "agreement": {"margin": 0.1, "all methods": {"on_each_member's_sign": {"agree": 4, "disagree": 0}, "on_each_pair's_order": {"agree": 5, "disagree": 0, "too_close_to_tell": 1}}, "RPBE against r²SCAN": {"on_each_member's_sign": {"agree": 4, "disagree": 0}, "on_each_pair's_order": {"agree": 5, "disagree": 0, "too_close_to_tell": 1}, "mean_difference": -0.0425, "mean_absolute_difference_as_percent_of_the_mean_size": 11.5, "mean_absolute_difference_in_changes_between_members_as_percent_of_their_mean_size": 9.2}, "PBEsol against r²SCAN": {"on_each_member's_sign": {"agree": 4, "disagree": 0}, "on_each_pair's_order": {"agree": 5, "disagree": 0, "too_close_to_tell": 1}, "mean_difference": -0.035, "mean_absolute_difference_as_percent_of_the_mean_size": 11.9, "mean_absolute_difference_in_changes_between_members_as_percent_of_their_mean_size": 12.4}}}]}